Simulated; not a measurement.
{"formula": "SrAcAlS4", "space_group": "P2_1/m", "property": "refractive index and optical absorption", "method": {"name": "r²SCAN+rVV10 by independent particles, moved to HSE06's gap, without excitons, local fields, phonons or spin–orbit coupling", "program": "dft", "known_error": "In our tests on 54 crystals with direct gaps over 1.2 eV, it missed the refractive index measured below the gap by 3% on average, while Abbe numbers were about a quarter too high, and absorption near the edge was often only half the measured."}, "notes": ["The onsets share the error of HSE06's gap. In our tests on 150 semiconductors to which it gave 1 to 4 eV, HSE06 missed the measured gap by 0.3 eV on average, and was up to about 1 eV too narrow in ionic ones.", "Coordinates of k are in the reciprocal axes of the conventional cell.", "The remaining notes are on the crystal's structure and ground state.", "The gap in r²SCAN+rVV10 is typically 20 to 30% too narrow, by our tests."], "structure": {"cell": {"a": 6.717, "b": 6.659, "c": 8.267, "beta": 107.85}, "sites": [["Sr", "2e", 0.23, 0.25, 0.4316], ["Al", "2e", 0.7257, 0.25, 0.7961], ["Ac", "2e", 0.2783, 0.25, 0.9468], ["S", "2e", 0.9023, 0.25, 0.0762], ["S", "2e", 0.9259, 0.25, 0.6268], ["S", "4f", 0.4993, 0.005, 0.2578]], "relaxed_in": "r²SCAN+rVV10", "starting_structure": "a calculated one from the Alexandria database"}, "values": {"refractive_index_at_long_wavelengths": 2.23, "electronic_permittivity": 4.98, "refractive_index_at_589_nm": 2.31, "refractive_index_at_589_nm_by_polarisation": {"along b": 2.29, "at 46° from a": 2.31, "at 28° from c": 2.34}, "birefringence_at_long_wavelengths": 0.045, "birefringence_at_589_nm": 0.044, "abbe_number": 20, "onset_of_direct_absorption_at_1_per_μm_eV": 3.74, "onset_above_band_gap_eV": 0.87, "onset_of_direct_absorption_at_10_per_μm_eV": 4.67, "direct_absorption_at_589_nm_per_μm": 0, "efficiency_of_an_ideal_solar_cell_0.5_μm_thick_by_direct_absorption_percent": 0.9}, "ground_state": {"method": "r²SCAN+rVV10", "program": "dft", "energy_above_hull_meV_per_atom": 30, "magnetic_order": "none"}, "notes_on_the_results": {"notes": ["Every transition is moved up by 0.54 eV, which makes the least direct gap 3.10 eV, as in HSE06. The band gap in HSE06 is 2.87 eV, and without phonons nothing is absorbed between the two.", "The transition across r²SCAN+rVV10's least direct gap, at the zone-boundary point k = (0.5, 0, 0), is weak: its Kane energy 2|p|²/m is 0.19 eV, as a mean over polarisations. The first transition at that point whose mean Kane energy is 1 eV or more lies 1.81 eV higher.", "Direct absorption that is under 1 per μm, but can still matter in a thick piece, begins at the least direct gap of 3.10 eV.", "Some polarisation reaches 1 per μm at 3.61 eV, and at 4.20 eV all of them do, a spread of 0.59 eV. The first polarisation lies along b and the last at 28° from a, 90° apart.", "Up to 10 eV, the mean ε₂, smoothed by 0.1 eV, has a peak of 9.7 at 6.6 eV.", "Sunlight (AM1.5G) offers 2.6 mA/cm² above the band gap of 2.87 eV, of which a film 500 nm thick on a mirror, with no reflection at its front, absorbs 0.4 by direct transitions. With only the radiative loss of a perfect absorber with that gap, a film's efficiency would be 0.9%."]}, "run_times": {"this_property": ["HSE06 single point with band energies (14 atoms, 24 k-points, bands at 3 k-points): 28 s on 16 vCPUs (Intel Xeon).", "r²SCAN+rVV10 single point with independent-particle optics, 2 runs (14 atoms, 60 k-points): 29 s (1 k-point for the optics, 63 empty bands) and 5.1 min (99 empty bands, k·p interpolation between the k-points) on 4 vCPUs (AMD EPYC).", "Together these used 30 vCPU-minutes."]}}